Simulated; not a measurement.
{"property": "capture of carriers at a defect's level", "host": "Hf₀.₅Zr₀.₅O₂ in hafnia's polar orthorhombic form, with Hf and Zr in alternate (001) planes", "formula": "HfZrO4", "space_group": "Pc", "defect": "an interstitial N", "symbol": "N_i", "level": "(+5/+4)", "method": "Every value is calculated by DFT, and not measured, in our plane-wave PAW DFT code. Each is under its method's name: the screened hybrid HSE06; DD-r²SCAN, which is r²SCAN with a share of 1/ε∞ = 0.205 of unscreened exact exchange; the middle-range hybrid HISS; or plain r²SCAN, whose gap is too narrow. The cell has 144 sites, on r²SCAN's lattice, with one mean-value k-point and smooth cutoffs centred on 510 eV (HSE06 and HISS) and 540 eV (DD-r²SCAN and r²SCAN). Each charge's start came from a search of many sites, shapes and spins in r²SCAN and HSE06. HSE06 relaxed those starts. To find two states that a downhill path joins, one charge's structure is then given the other charge and relaxed. Each method relaxed both states at those spins, and followed each along the line through the minima, with closed shells kept unpolarised. Lower electronic states were searched for at both minima's structures, and not at the other points. The points take a looser SCF tolerance than the default, which moved a test's energy by under 0.2 meV. Where the carrier leaves its orbital on the defect, the difference of the two curves is extended as a straight line. Levels have Kumagai and Oba's correction (Phys. Rev. B 89, 195205), and count from that method's own band edges. The ions beyond the cell are added, as a second vibration that a point charge displaces, to the relaxation energies, Huang–Rhys factors, light, barriers and cross-sections. Cross-sections follow Alkauskas, Yan and Van de Walle (Phys. Rev. B 90, 075202), on each method's anharmonic curves. All take HSE06's electron–phonon coupling with the bands within 26 meV of the edge, uncorrected for the cell's charge, and a point charge's Sommerfeld factor at HSE06's harmonic mean mass. That analysis is by our own code. There is no spin–orbit coupling, dispersion term, vibrational entropy or narrowing of the gap by vibrations.", "lab_check": {"result": "This kind missed most of the marks that were set before it was compared with measurements. Only its levels passed. The figures are HSE06's, mostly for Si, Ge and GaN, and no gate oxide or silicon nitride was checked.", "levels": "Passed in HSE06 and DD-r²SCAN, and missed in the other two. 55 of 57 were found, and missed by 0.13 eV on average (10% of the gap), and by up to 0.67. DD-r²SCAN's missed by 0.13, HISS's by 0.18 and r²SCAN's by 0.28. Differences within a host missed by 0.14 eV, which is 90% of their mean size, though those over 0.2 eV had the right sign in 93% of pairs. The only three in oxides (Ga₂O₃ and ZnO) were all about 0.4 eV too shallow (34 to 71% of their depth). HSE06's gaps of GaN and AlN are 8% too narrow, and the other hybrids' 5 to 16% too wide. Oxides' gaps may be further off.", "relaxation_energies": "Missed. 20 were too large by 0.17 eV on average (53% of the measured mean), as an offset and not a factor, and the other hybrids' were larger still. In GaN about 0.07 eV of that comes from how the measured ones are defined. Changes within a host were good to 28%, and those over 0.1 eV had the right sign in 96% of pairs. Ten phonon energies were 37% too low, largely as they leave out the ions beyond the cell.", "light": "Missed. All 16 energies were too low, by 0.45 eV on average (17%; DD-r²SCAN's missed by 12% and HISS's by 11%) and by up to 1.3 in ZnO, though changes over 0.2 eV within a host all had the right sign. Ten widths in GaN were within 11% on average, but their order was unreliable.", "cross_sections": "Missed badly. 30 of 44 got a value. The 16 that release under three times their relaxation energy were off by a median factor of 10, and by up to 10⁵. The other 14 were off by a median factor of about 6,000, and by up to 10¹⁰ or more, nearly all too low, as were all 7 at attractive centres.", "barriers": "Missed. The cross-sections' own had a value for only 11, which missed by 0.02 eV on average, or as much as their size. Of the 16 classical barriers on the curves, 8 were under 0.1 eV, and the rest were 0.12 to 2.3 eV. So a high barrier or a small cross-section here doesn't show that the real capture is slow."}, "known_error": "A random sample, of 69 levels of 25 defects, was repeated in HSE06 in a cell about twice as large, at one k-point. In gaps over 2 eV the levels moved by 0.3% of the gap on average, the relaxation energies by 1.5% of their mean and the barriers by 5% of theirs. In narrower gaps those were 1.3%, 7% and 27%, the last mostly in a few cases. Cross-sections typically moved under twofold, but at worst by over 10⁵ (in Ge). By the later, fuller set of those repeats, about one in nine distances between the minima, and one in seven Huang–Rhys factors, moved by 10% or more. Searching 26 crossings in all coordinates changed their barriers by about 20% of their mean, and lowered 5 by over 0.1 eV. In a small cell, VASP's HSE06 repeated 172 sums of the two relaxation energies to 0.3% of their mean in the wider gaps, and to 0.5% in the narrower. In one more it ended in another electronic state, and was 55% higher. A barrier that rests on an extended curve is rough. Searching 47 defects again, with three times the random moves, found a state that was over 0.1 eV lower at 5 of their 154 stable charges (3%), all in oxides.", "definitions": "Q is the mass-weighted distance along the straight line from the higher charge's minimum (x = 0) to the lower's (x = 1). A charge's relaxation energy is its energy at the other's structure above its own minimum. Its phonon energy is from the cell's curvature along Q about that minimum, and its Huang–Rhys factor counts the phonons in its relaxation. A barrier on the curves is the least classical energy at which the two states meet, with the carrier at its band's edge. Tunnelling or a crossing off the line can make a real activation energy far lower, and a repulsive centre's field adds to it. Marcus's is (released − λ)²/4λ, for the mean relaxation energy λ, where the two are within twofold. A capture is inverted if it releases more than the final charge's relaxation energy. Light's energies are vertical ones, between the level and that band's edge. They're given where they lie in the gap and both charges keep the carrier on the defect, and don't show that it glows. A width is at half height, for a Gaussian. It takes one vibration along the line for all those in the cell, and so is narrower than they would give wherever soft and stiff ones both take part. A cross-section is for direct capture by many phonons alone, into one final structure, and is the coefficient over √(3kT/m), with the density-of-states mass. It leaves out capture through excited or hydrogen-like states, other vibrations, Auger capture and light, so a real one can be far larger. The carrier is taken to be in its band, though many oxides trap holes by themselves. A host's atom between the sites, with an empty site beside it, has sometimes just swung aside by about 1 Å, with its bonds whole. A small v is a vacancy.", "notes_with_values_in_HSE06_unless_they_name_another_method": ["In this host HSE06 traps a hole with no defect, about 0.35 eV from its band's edge. So a defect binds one only by as much as its level is deeper than that.", "Some of these results are doubtful; see the notes after them."], "band_gap_eV": {"HSE06": 5.62, "DD-r²SCAN": 6.33, "HISS": 6.49, "r²SCAN": 4.47}, "level_above_valence_band_eV": {"HSE06": 0.98, "DD-r²SCAN": 1.16, "HISS": 1.46, "r²SCAN": 0.0}, "distance_between_the_minima_u½Å": {"HSE06": 6.04, "DD-r²SCAN": 5.96, "HISS": 6.09, "r²SCAN": 5.71}, "longest_move_of_an_atom_Å": {"HSE06": 0.72, "DD-r²SCAN": 0.72, "HISS": 0.73, "r²SCAN": 0.68}, "part_of_each_relaxation_energy_from_ions_beyond_the_cell_eV": 0.29, "states": [{"charge": 5, "net_spin_μB": 0, "structure_in_HSE06": "One N lies between the sites, with 4 O at 1.34 to 1.36 Å, 2 Zr at 2.42 to 2.85 Å and 2 Hf at 2.65 to 2.75 Å. Of the host's other atoms, these have drawn apart: Hf–O from 2.13 to 2.94 Å and Hf–O from 2.13 to 3.10 Å.", "relaxation_energy_eV": {"HSE06": 1.68, "DD-r²SCAN": 1.68, "HISS": 2.04, "r²SCAN": 0.98}, "phonon_energy_meV": {"HSE06": 57, "DD-r²SCAN": 57, "HISS": 63, "r²SCAN": 49}, "Huang_Rhys_factor": {"HSE06": 28.0, "DD-r²SCAN": 28.0, "HISS": 31.0, "r²SCAN": 18.0}}, {"charge": 4, "net_spin_μB": 1, "structure_in_HSE06": "One N lies between the sites, with 3 O at 1.30 to 1.31 Å, 2 Zr at 2.32 to 2.73 Å and 1 Hf at 2.57 Å. Of the host's other atoms, these have drawn apart: Hf–O from 2.13 to 2.83 Å.", "relaxation_is_a_rough_one_from_an_extended_curve_in": "r²SCAN", "relaxation_energy_eV": {"HSE06": 4.1, "DD-r²SCAN": 4.35, "HISS": 4.41, "r²SCAN": 4.55}, "phonon_energy_meV": {"HSE06": 37, "DD-r²SCAN": 38, "HISS": 38, "r²SCAN": 36}, "Huang_Rhys_factor": {"HSE06": 110.0, "DD-r²SCAN": 110.0, "HISS": 110.0, "r²SCAN": 120.0}}], "electron_capture": {"reaction": "N_i(+5) + e⁻ → N_i(+4)", "centre": "attractive", "energy_released_eV": {"HSE06": 4.64, "DD-r²SCAN": 5.17, "HISS": 5.03, "r²SCAN": 4.47}, "barrier_rests_on_an_extended_curve_in": "HSE06, DD-r²SCAN, HISS and r²SCAN", "barrier_on_the_curves_eV": {"HSE06": 0.0, "DD-r²SCAN": 0.0, "HISS": 0.01, "r²SCAN": 0.0}, "emitted_light_eV": {"HSE06": 0.54, "DD-r²SCAN": 0.82, "HISS": 0.62}, "doubts_on_the_cross_section": "The coupling along the line is very weak, as it is where symmetry forbids it, so other vibrations, or a band just past the edge, may carry the capture. A value over 2.4e-14 cm² passes what s-wave scattering allows at 300 K, so it only shows that the capture is very fast.", "direct_multiphonon_cross_section_at_300_K_cm²": {"HSE06": 3.6e-14, "DD-r²SCAN": 3.4e-14, "HISS": 2.4e-14, "r²SCAN": 3.2e-14}, "its_range_among_the_hybrids_in_decades": 0.2, "in_HSE06": {"coupling_eV_per_u½Å": 0.0035, "coupling_taken_at": "N_i(+4)", "Sommerfeld_factor_at_300_K": 46.0, "coefficient_at_300_K_cm³_per_s": 3.1e-07, "cross_section_cm²": {"150 K": 8e-14, "450 K": 2.1e-14}, "its_activation_energy_near_300_K_eV": -0.03}}, "hole_capture": {"reaction": "N_i(+4) + h⁺ → N_i(+5)", "centre": "repulsive", "energy_released_eV": {"HSE06": 0.98, "DD-r²SCAN": 1.16, "HISS": 1.46, "r²SCAN": 0.0}, "absorbed_light_that_frees_the_carrier_eV": {"HSE06": 5.08, "DD-r²SCAN": 5.51, "HISS": 5.88}, "doubts_on_the_cross_section": "In HSE06, DD-r²SCAN and HISS the curves cross close to the minimum at which the coupling was taken, where a coupling that is linear in the move vanishes, so the cross-section may be off tenfold or more, mostly by being too small. A point charge overstates the repulsion of so heavy or weakly screened a carrier.", "direct_multiphonon_cross_section_at_300_K_cm²": {"HSE06": "under 1e-24", "DD-r²SCAN": "under 1e-24", "HISS": "under 1e-24", "r²SCAN": "under 1e-24"}, "in_HSE06": {"coupling_eV_per_u½Å": 0.0062, "coupling_taken_at": "N_i(+4)", "Sommerfeld_factor_at_300_K": 1e-06}}, "agreement_between_methods": {"the_level_lies": {"in the gap's lower half": "HSE06, DD-r²SCAN and HISS", "outside the gap": "r²SCAN"}, "the_lower_barrier_on_the_curves_is": {"the electron's": "HSE06, DD-r²SCAN, HISS and r²SCAN"}, "the_electron's_capture_is": {"inverted": "HSE06, DD-r²SCAN and HISS", "not inverted": "r²SCAN"}, "the_hole's_capture_is": {"not inverted": "HSE06, DD-r²SCAN, HISS and r²SCAN"}, "range_of_λ_among_the_hybrids_as_percent_of_its_mean": 11}, "atoms_in_HSE06": {"orbital_that_takes_the_carrier": "By Löwdin's projections at x = 0.5 and one k-point, which can make like atoms differ, it has 34% on N1 (mostly p), 26% on O4 (mostly p), 11% on O3 (mostly p), 7% on O2 (mostly p) and 6% on O1 (mostly p), and 1% on the half of the atoms that is furthest from the defect.", "bonds_and_near_distances_that_change_most_Å_from_+5_to_+4": ["O4–N1 1.362 → 2.348", "Hf3–O4 2.936 → 2.144", "O4–Zr2 2.706 → 2.219", "Hf3–O5 2.891 → 3.210", "Hf4–O3 3.097 → 2.828", "Hf2–N1 2.755 → 2.988"], "columns": "atom | place at x = 0, in Å from the defect's middle | move to x = 1, in Å | moments at x = 0 and 1, in μB | Bader charges likewise", "nearest_atoms": ["N1 | 0.00 0.00 0.00 | -0.14 -0.28 -0.20 | 0.00 0.40 | 0.85 0.62", "O1 | 0.94 -0.69 0.66 | -0.04 0.04 -0.17 | 0.00 0.11 | -0.79 -0.77", "O2 | -1.21 -0.11 0.58 | -0.08 -0.11 -0.14 | 0.00 0.14 | -0.79 -0.76", "O3 | -0.12 -0.51 -1.25 | -0.09 -0.20 -0.17 | 0.00 0.20 | -0.79 -0.72", "O4 | 0.35 1.32 -0.02 | -0.12 0.71 0.04 | 0.00 0.05 | -0.82 -1.36", "Zr1 | -1.38 1.30 -1.51 | 0.11 0.05 0.10 | 0.00 0.01 | 2.65 2.67", "Hf1 | -0.82 -2.05 1.48 | -0.01 -0.01 0.04 | 0.00 0.01 | 2.75 2.74", "Hf2 | 2.07 1.10 1.45 | -0.11 0.05 -0.09 | 0.00 0.01 | 2.76 2.77", "Hf3 | -0.88 3.51 1.50 | 0.10 -0.12 -0.17 | 0.00 0.00 | 2.78 2.79", "Zr2 | 1.55 3.37 -1.31 | -0.05 -0.04 0.05 | 0.00 0.00 | 2.73 2.75", "Hf4 | -0.86 -1.82 -3.96 | 0.01 0.00 0.01 | 0.00 0.00 | 2.77 2.77", "O5 | -2.85 4.97 3.02 | -0.05 0.05 0.06 | 0.00 0.00 | -1.37 -1.36"]}, "curves_in_HSE06": {"columns": "x | Q in u½Å | the cell's energy in eV above its own minimum, of N_i(+5) | of N_i(+4). Brackets mark a point that the curve leaves out, as one charge's electrons are changing their state there or before it, and a dash one that wasn't obtained.", "points": ["-0.32 | -1.92 | 2.672 | (6.636)", "-0.26 | -1.54 | 1.448 | (5.397)", "-0.18 | -1.10 | 0.613 | (4.539)", "-0.15 | -0.91 | 0.390 | (4.305)", "0.00 | 0.00 | 0.000 | (3.811)", "0.17 | 1.01 | 0.214 | 3.290", "0.33 | 2.01 | 0.566 | 2.073", "0.50 | 3.02 | 0.852 | 1.150", "0.67 | 4.03 | 1.045 | 0.535", "0.83 | 5.03 | 1.194 | 0.146", "1.00 | 6.04 | 1.390 | 0.000", "1.17 | 7.05 | 1.759 | 0.183", "1.30 | 7.84 | 2.277 | 0.632", "1.43 | 8.63 | 3.108 | 1.435", "1.55 | 9.39 | 4.320 | 2.640"]}, "host_crystal": {"primitive_cell_Å": ["0.0000 5.0511 0.0000", "-0.0077 0.0000 5.0781", "5.2654 0.0000 -0.0080"], "supercell_matrix": [[-2, 1, -1], [1, -2, -1], [-1, -2, 1]], "nearest_image_Å": 12.5, "means_over_directions_in_r²SCAN": {"optical_permittivity": 4.88, "static_permittivity": 23.6, "mean_longitudinal_optical_phonon_meV": 83}, "masses_of_one_band_and_valley_in_HSE06": {"electron": {"density_of_states": 1.8, "harmonic_mean": 1.8}, "hole": {"density_of_states": 2.5, "harmonic_mean": 1.7}}}, "notes_on_the_results": {"notes_with_values_in_HSE06_unless_they_name_another_method": ["At the other charge's structure N_i(+5) has a lower electronic state than the one whose values are given: by 0.07 eV in r²SCAN (net spin 0 μB).", "This N_i(+4) lies 0.08 eV above the lowest that was found at that charge, and so is metastable. The level between the two charges' lowest states is at 0.90 eV from the valence band's edge.", "N_i(+4) is never the lowest charge (a negative U), by at least 0.21 eV: +5 and +3 are equal at 0.69 eV from the valence band's edge.", "In HSE06, DD-r²SCAN, HISS and r²SCAN the charge correction of N_i(+5) is large or fits poorly, so the level is less sure.", "In HSE06, DD-r²SCAN, HISS and r²SCAN the charge correction of N_i(+4) is large or fits poorly, so the level is less sure.", "In HSE06, DD-r²SCAN and HISS the carrier changes its orbital on the defect between the minima. The curves keep to one orbital, so barriers beyond that change are less sure.", "In HSE06, DD-r²SCAN, HISS and r²SCAN an atom moves by over 0.6 Å, so one straight vibration describes the change only roughly.", "In r²SCAN the level lies outside the gap, so one of the two charges would give up its carrier to a band.", "At charges of +5 and above the search for structures is much less sure in this polar host."]}, "run_times": ["HSE06 relaxation and search for lower electronic states in our DFT code, 4 runs (145 atoms): 27 to 42 s each on one H100.", "HSE06 in our DFT code: both charges' relaxations, the points of both curves, and the searches for lower electronic states (145 atoms): 246 s on one H100.", "HSE06 relaxation of the perfect supercell, and band edges in the primitive cell, in our DFT code (144 atoms): 24 s on one H200.", "HSE06 electron–phonon couplings with the band edges in our DFT code (145 atoms): 141 s on one H100.", "DD-r²SCAN in our DFT code: both charges' relaxations, the points of both curves, and the searches for lower electronic states (145 atoms): 284 s on one H100.", "DD-r²SCAN relaxation of the perfect supercell, and band edges in the primitive cell, in our DFT code (144 atoms): 24 s on one H200.", "HISS in our DFT code: both charges' relaxations, the points of both curves, and the searches for lower electronic states (145 atoms): 310 s on one H100.", "HISS relaxation of the perfect supercell, and band edges in the primitive cell, in our DFT code (144 atoms): 34 s on one H200.", "r²SCAN in our DFT code: both charges' relaxations, the points of both curves, and the searches for lower electronic states (145 atoms): 1,087 s on 32 vCPUs (AMD EPYC 9755).", "r²SCAN relaxation of the perfect supercell, and band edges in the primitive cell, in our DFT code (144 atoms): 17 s on 32 vCPUs (AMD EPYC)."]}